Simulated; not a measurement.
{"formula": "PdPtAgAu", "space_group": "R3m", "property": "relaxed structure and formation energy", "method": {"name": "r²SCAN", "program": "dft", "known_error": "On alloys and other crystals with few anions or none in our tests, it missed measured formation enthalpies by 0.05 eV per atom and volumes by 1.5% on average. Its competing phases and elements may have used any of our builds. Put on one zero, their energies agreed within 0.13 meV per atom in nine of ten, but about one magnetic run in fifty ended in another state."}, "notes": ["A learned potential took the relaxation's first steps, and DFT finished it. No distortion of lower symmetry was looked for, except any that an order of spins or orbitals brings, so the crystal may be unstable against one.", "The values with spin–orbit coupling rest on a further run, with no atom moved. All the others leave it out.", "The hull is built from a list of measured and predicted phases of these elements, in the same method. Most of those were relaxed by a learned potential and then loosely by DFT, which in a few left the potential's cell as it was.", "In our tests the cohesive energies of 22 transition metals missed by 0.4 eV per atom on average, and a compound carries its elements' errors in proportion.", "The states at the Fermi level are averaged over about 0.1 eV.", "The formation energy is relative to fcc Pd (ferromagnetic in r²SCAN, unlike the real metal; the moments lower that metal by about 10 meV per Pd atom), fcc Pt, fcc Ag and fcc Au.", "Our list of phases has no other structure of this formula, so none was compared."], "values": {"formation_energy_eV_per_atom": -0.042, "energy_above_hull_meV_per_atom": 55, "cohesive_energy_eV_per_atom": 4.06, "band_gap_eV": 0.0, "states_at_fermi_level_per_eV_per_atom": 0.63, "unenhanced_sommerfeld_coefficient_mJ_per_K2_per_mol_of_atoms": 1.47, "density_g_per_cm3": 15.6, "volume_Å3_per_atom": 16.14, "magnetic_order": "none", "formation_energy_with_spin_orbit_eV_per_atom": -0.043, "band_gap_with_spin_orbit_eV": 0.0, "states_at_fermi_level_with_spin_orbit_per_eV_per_atom": 0.66, "dimensions_of_bonding": 3, "is_polar": true, "nearest_neighbours_Å": {"Ag–Ag": 2.81, "Au–Au": 2.81, "Pd–Pd": 2.81, "Pt–Pt": 2.81}, "neighbours": {"Pd": "6 Pd at 2.81 Å, 3 Pt at 2.81 Å and 3 Au at 2.86 Å [anticuboctahedron]", "Pt": "6 Pt at 2.81 Å, 3 Pd at 2.81 Å and 3 Ag at 2.85 Å [cuboctahedron]", "Ag": "6 Ag at 2.81 Å, 3 Pt at 2.85 Å and 3 Au at 2.93 Å [cuboctahedron]", "Au": "6 Au at 2.81 Å, 3 Pd at 2.86 Å and 3 Ag at 2.93 Å [anticuboctahedron]"}, "lowest_mixture_of_other_formulas": [{"formula": "Pd2AgAu3", "space_group": "Fddd", "share_of_atoms": 0.402, "formation_energy_eV_per_atom": -0.126, "structure_is_from": "Alexandria"}, {"formula": "PtAg", "space_group": "R-3m", "share_of_atoms": 0.317, "formation_energy_eV_per_atom": -0.082, "structure_is_from": "the Materials Project"}, {"formula": "Pd3Pt5", "space_group": "R-3m", "share_of_atoms": 0.146, "formation_energy_eV_per_atom": -0.036, "structure_is_from": "Alexandria"}, {"formula": "Pd5Ag2Au4", "space_group": "P-1", "share_of_atoms": 0.134, "formation_energy_eV_per_atom": -0.114, "structure_is_from": "Alexandria"}], "energy_above_that_mixture_meV_per_atom": 55}, "structure": {"cell": {"a": 2.809, "c": 28.336}, "sites": [["Pd", "3a", 0, 0, 0], ["Pt", "3a", 0, 0, 0.4145], ["Ag", "3a", 0, 0, 0.8307], ["Au", "3a", 0, 0, 0.2501]], "relaxed_in": "r²SCAN", "before_relaxation": {"source": "a calculated one from the Alexandria database", "space_group": "R3m", "cell": {"a": 2.837, "c": 28.6}, "sites": [["Pd", "3a", 0, 0, 0], ["Pt", "3a", 0, 0, 0.4141], ["Ag", "3a", 0, 0, 0.8305], ["Au", "3a", 0, 0, 0.25]]}}, "notes_on_the_results": {"notes": ["No lower state came from starting with parallel or opposed spins."]}, "run_times": {"relaxation_and_ground_state": ["The learned potential PET-MAD, first guess at the structure, which DFT may not use (4 atoms): 9 s on 4 vCPUs (Intel Xeon).", "r²SCAN single point, 8 runs: from 7 s (4 atoms, 675 k-points, light settings) to 38 s (8 atoms, 361 k-points, spin-polarised, light settings) on 4 vCPUs (AMD EPYC), summing to 1.9 min.", "r²SCAN single point, 2 runs (8 atoms, 392 k-points, spin-polarised, light settings): 16 to 20 s each on 16 vCPUs (AMD EPYC).", "r²SCAN relaxation (4 atoms, 675 k-points, 5 steps): 16 s on 4 vCPUs (AMD EPYC).", "r²SCAN relaxation (4 atoms, 3,456 k-points, 5 steps): 17 s on 16 vCPUs (AMD EPYC).", "r²SCAN single point with band energies (4 atoms, 784 k-points, bands at 338 k-points): 22 s on 4 vCPUs (AMD EPYC).", "r²SCAN single point with density of states (4 atoms, 2,000 k-points): 26 s on 4 vCPUs (AMD EPYC).", "r²SCAN+SOC single point with density of states (4 atoms, 2,000 k-points): 23 s on 16 vCPUs (AMD EPYC).", "Together these used 33 vCPU-minutes."]}}